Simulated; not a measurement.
{"series": "Cd in elemental metals, on the host's site", "what_changes": "the host", "about": "These values are gathered from the members' own records, and the series may have further members that aren't given here. A pair of members is compared in the methods that have both. The methods disagree on it if two put it in opposite orders, each by more than any stated margin, and it's otherwise too close to tell if one is within that margin. Signs are counted likewise. A percentage is null where the mean size is within the margin. Agreement between methods doesn't show that they're right.", "quantities": [{"quantity": "the solution energy from the guest's element, with the replaced atom going to its own pure element, in eV", "methods_and_checks": [{"for": ["Al", "Ti", "Cu", "Zr", "Nb", "Mo", "Ru", "Rh", "Ag", "Hf", "Ta", "W", "β-W", "Re", "Os", "Ir", "Au"], "about": "Calculated in the DFT code at 0 K, at r²SCAN's structures, which began from a learned potential's search. The other methods are single points. These solution energies haven't been checked against measurements."}, {"for": ["V", "Co", "fcc Co", "Ni", "Pd", "Pt"], "about": "The other methods are single points. These solution energies haven't been checked against measurements."}], "members": [{"member": "Al", "r²SCAN": 0.75, "PBEsol": 0.51, "RPBE": 0.64, "optB86b-vdW": 0.55}, {"member": "Ti", "r²SCAN": 0.16, "PBEsol": 0.12, "RPBE": 0.27, "optB86b-vdW": 0.17}, {"member": "V"}, {"member": "Co"}, {"member": "fcc Co"}, {"member": "Ni"}, {"member": "Cu", "r²SCAN": 0.56, "PBEsol": 0.53, "RPBE": 0.54, "optB86b-vdW": 0.5}, {"member": "Zr", "r²SCAN": -0.16, "PBEsol": -0.22, "RPBE": -0.07, "optB86b-vdW": -0.19}, {"member": "Nb", "r²SCAN": 0.29, "PBEsol": 0.33, "RPBE": 0.47, "optB86b-vdW": 0.36}, {"member": "Mo", "r²SCAN": 1.67, "PBEsol": 1.56, "RPBE": 1.74, "optB86b-vdW": 1.56}, {"member": "Ru", "r²SCAN": 1.7, "PBEsol": 1.74, "RPBE": 1.77, "optB86b-vdW": 1.68}, {"member": "Rh", "r²SCAN": 0.36, "PBEsol": 0.51, "RPBE": 0.47, "optB86b-vdW": 0.44}, {"member": "Pd"}, {"member": "Ag", "r²SCAN": -0.2, "PBEsol": -0.35, "RPBE": -0.12, "optB86b-vdW": -0.25}, {"member": "Hf", "r²SCAN": 0.12, "PBEsol": 0.04, "RPBE": 0.18, "optB86b-vdW": 0.09}, {"member": "Ta", "r²SCAN": 0.66, "PBEsol": 0.78, "RPBE": 0.82, "optB86b-vdW": 0.82}, {"member": "W", "r²SCAN": 2.38, "PBEsol": 2.24, "RPBE": 2.42, "optB86b-vdW": 2.25}, {"member": "β-W", "r²SCAN": 2.41, "PBEsol": 2.18, "RPBE": 2.47, "optB86b-vdW": 2.24}, {"member": "Re", "r²SCAN": 2.0, "PBEsol": 1.99, "RPBE": 2.18, "optB86b-vdW": 2.02}, {"member": "Os", "r²SCAN": 2.62, "PBEsol": 2.58, "RPBE": 2.68, "optB86b-vdW": 2.51}, {"member": "Ir", "r²SCAN": 1.05, "PBEsol": 1.11, "RPBE": 1.14, "optB86b-vdW": 1.03}, {"member": "Pt"}, {"member": "Au", "r²SCAN": -0.59, "PBEsol": -0.59, "RPBE": -0.46, "optB86b-vdW": -0.55}]}, {"quantity": "the migration barrier of the guest and a vacancy as a pair, along the easiest direction, in eV", "methods_and_checks": [{"for": ["Al", "Ti", "Cu", "Zr", "Nb", "Mo", "Ru", "Rh", "Ag", "Hf", "Ta", "W", "β-W", "Re", "Os", "Ir", "Au"], "about": "Calculated in the DFT code at 0 K, at r²SCAN's structures, which began from a learned potential's search. The other methods are single points. In metals, solutes' activation energies by vacancies were on average 6% off the measured ones, and their differences 74%. That misses our mark for the differences."}, {"for": ["V", "Co", "fcc Co", "Ni", "Pd", "Pt"], "about": "The other methods are single points. In metals, solutes' activation energies by vacancies were on average 6% off the measured ones, and their differences 74%. That misses our mark for the differences."}], "members": [{"member": "Al", "r²SCAN": 0.78, "PBEsol": 0.64, "RPBE": 0.62, "optB86b-vdW": 0.57}, {"member": "Ti", "note": "Its own record lists a doubt.", "r²SCAN": 0.67, "PBEsol": 0.6, "RPBE": 0.69, "optB86b-vdW": 0.62}, {"member": "V"}, {"member": "Co"}, {"member": "fcc Co"}, {"member": "Ni"}, {"member": "Cu", "r²SCAN": 0.82, "PBEsol": 0.83, "RPBE": 0.68, "optB86b-vdW": 0.74}, {"member": "Zr", "r²SCAN": 0.83, "PBEsol": 0.78, "RPBE": 0.75, "optB86b-vdW": 0.75}, {"member": "Nb", "r²SCAN": 0.67, "PBEsol": 0.7, "RPBE": 0.65, "optB86b-vdW": 0.68}, {"member": "Mo", "r²SCAN": 1.47, "PBEsol": 1.37, "RPBE": 1.33, "optB86b-vdW": 1.32}, {"member": "Ru", "r²SCAN": 2.35, "PBEsol": 2.42, "RPBE": 2.16, "optB86b-vdW": 2.31}, {"member": "Rh", "r²SCAN": 1.85, "PBEsol": 2.05, "RPBE": 1.71, "optB86b-vdW": 1.88}, {"member": "Pd"}, {"member": "Ag", "r²SCAN": 0.62, "PBEsol": 0.71, "RPBE": 0.54, "optB86b-vdW": 0.65}, {"member": "Hf", "r²SCAN": 1.05, "PBEsol": 0.96, "RPBE": 0.88, "optB86b-vdW": 0.92}, {"member": "Ta", "r²SCAN": 0.98, "PBEsol": 0.93, "RPBE": 0.87, "optB86b-vdW": 0.9}, {"member": "W", "r²SCAN": 2.09, "PBEsol": 1.95, "RPBE": 1.87, "optB86b-vdW": 1.91}, {"member": "β-W", "r²SCAN": 3.24, "PBEsol": 3.11, "RPBE": 3.07, "optB86b-vdW": 3.05}, {"member": "Re", "r²SCAN": 1.85, "PBEsol": 1.88, "RPBE": 1.73, "optB86b-vdW": 1.81}, {"member": "Os", "r²SCAN": 3.22, "PBEsol": 3.27, "RPBE": 3.0, "optB86b-vdW": 3.1}, {"member": "Ir", "r²SCAN": 2.57, "PBEsol": 2.71, "RPBE": 2.39, "optB86b-vdW": 2.51}, {"member": "Pt"}, {"member": "Au", "r²SCAN": 0.47, "PBEsol": 0.64, "RPBE": 0.44, "optB86b-vdW": 0.54}]}, {"quantity": "the activation energy with equilibrium vacancies, in eV", "methods_and_checks": [{"for": ["Al", "Ti", "Cu", "Zr", "Nb", "Mo", "Ru", "Rh", "Ag", "Hf", "Ta", "W", "β-W", "Re", "Os", "Ir", "Au"], "about": "Calculated in the DFT code at 0 K, at r²SCAN's structures, which began from a learned potential's search. The other methods are single points. In metals, solutes' activation energies by vacancies were on average 6% off the measured ones, and their differences 74%. That misses our mark for the differences."}, {"for": ["V", "Co", "fcc Co", "Ni", "Pd", "Pt"], "about": "The other methods are single points. In metals, solutes' activation energies by vacancies were on average 6% off the measured ones, and their differences 74%. That misses our mark for the differences."}], "members": [{"member": "Al", "r²SCAN": 1.34, "PBEsol": 1.22, "RPBE": 1.02, "optB86b-vdW": 0.99}, {"member": "Ti", "note": "Its own record lists a doubt.", "r²SCAN": 2.82, "PBEsol": 2.65, "RPBE": 2.6, "optB86b-vdW": 2.62}, {"member": "V"}, {"member": "Co"}, {"member": "fcc Co"}, {"member": "Ni"}, {"member": "Cu", "r²SCAN": 1.71, "PBEsol": 1.82, "RPBE": 1.42, "optB86b-vdW": 1.64}, {"member": "Zr", "r²SCAN": 3.04, "PBEsol": 2.9, "RPBE": 2.73, "optB86b-vdW": 2.85}, {"member": "Nb", "r²SCAN": 3.27, "PBEsol": 3.32, "RPBE": 3.04, "optB86b-vdW": 3.25}, {"member": "Mo", "r²SCAN": 4.04, "PBEsol": 3.87, "RPBE": 3.6, "optB86b-vdW": 3.74}, {"member": "Ru", "r²SCAN": 4.65, "PBEsol": 4.93, "RPBE": 4.31, "optB86b-vdW": 4.74}, {"member": "Rh", "r²SCAN": 3.45, "PBEsol": 3.91, "RPBE": 3.19, "optB86b-vdW": 3.64}, {"member": "Pd"}, {"member": "Ag", "r²SCAN": 1.4, "PBEsol": 1.69, "RPBE": 1.11, "optB86b-vdW": 1.56}, {"member": "Hf", "r²SCAN": 3.47, "PBEsol": 3.24, "RPBE": 3.03, "optB86b-vdW": 3.15}, {"member": "Ta", "r²SCAN": 3.87, "PBEsol": 3.91, "RPBE": 3.55, "optB86b-vdW": 3.8}, {"member": "W", "r²SCAN": 4.99, "PBEsol": 4.72, "RPBE": 4.45, "optB86b-vdW": 4.56}, {"member": "β-W", "r²SCAN": 6.37, "PBEsol": 6.32, "RPBE": 5.87, "optB86b-vdW": 6.07}, {"member": "Re", "r²SCAN": 4.74, "PBEsol": 4.98, "RPBE": 4.48, "optB86b-vdW": 4.77}, {"member": "Os", "r²SCAN": 5.82, "PBEsol": 6.07, "RPBE": 5.43, "optB86b-vdW": 5.77}, {"member": "Ir", "r²SCAN": 3.96, "PBEsol": 4.3, "RPBE": 3.62, "optB86b-vdW": 4.02}, {"member": "Pt"}, {"member": "Au", "r²SCAN": 0.87, "PBEsol": 1.28, "RPBE": 0.69, "optB86b-vdW": 1.13}]}, {"quantity": "the binding energy of the lowest pair of the guest and a vacancy, positive where they attract, in eV", "methods_and_checks": [{"for": ["Al", "Ti", "Cu", "Zr", "Nb", "Mo", "Ru", "Rh", "Ag", "Hf", "Ta", "W", "β-W", "Re", "Os", "Ir", "Au"], "about": "Calculated in the DFT code at 0 K, at r²SCAN's structures, which began from a learned potential's search. The other methods are single points. In metals, solutes' activation energies by vacancies were on average 6% off the measured ones, and their differences 74%. That misses our mark for the differences."}, {"for": ["V", "Co", "fcc Co", "Ni", "Pd", "Pt"], "about": "The other methods are single points. In metals, solutes' activation energies by vacancies were on average 6% off the measured ones, and their differences 74%. That misses our mark for the differences."}], "members": [{"member": "Al", "r²SCAN": 0.18, "PBEsol": 0.12, "RPBE": 0.14, "optB86b-vdW": 0.1}, {"member": "Ti", "note": "Its own record lists a doubt.", "r²SCAN": 0.19, "PBEsol": 0.16, "RPBE": 0.18, "optB86b-vdW": 0.17}, {"member": "V"}, {"member": "Co"}, {"member": "fcc Co"}, {"member": "Ni"}, {"member": "Cu", "r²SCAN": 0.26, "PBEsol": 0.26, "RPBE": 0.23, "optB86b-vdW": 0.24}, {"member": "Zr", "r²SCAN": 0.08, "PBEsol": 0.06, "RPBE": 0.08, "optB86b-vdW": 0.06}, {"member": "Nb", "r²SCAN": 0.19, "PBEsol": 0.24, "RPBE": 0.23, "optB86b-vdW": 0.24}, {"member": "Mo", "r²SCAN": 0.54, "PBEsol": 0.48, "RPBE": 0.51, "optB86b-vdW": 0.48}, {"member": "Ru", "r²SCAN": 0.51, "PBEsol": 0.53, "RPBE": 0.5, "optB86b-vdW": 0.51}, {"member": "Rh", "r²SCAN": 0.24, "PBEsol": 0.31, "RPBE": 0.28, "optB86b-vdW": 0.28}, {"member": "Pd"}, {"member": "Ag", "r²SCAN": 0.05, "PBEsol": 0.01, "RPBE": 0.07, "optB86b-vdW": 0.04}, {"member": "Hf", "r²SCAN": 0.1, "PBEsol": 0.08, "RPBE": 0.1, "optB86b-vdW": 0.08}, {"member": "Ta", "r²SCAN": 0.28, "PBEsol": 0.3, "RPBE": 0.27, "optB86b-vdW": 0.29}, {"member": "W", "r²SCAN": 0.7, "PBEsol": 0.64, "RPBE": 0.67, "optB86b-vdW": 0.62}, {"member": "β-W", "r²SCAN": 0.63, "PBEsol": 0.54, "RPBE": 0.67, "optB86b-vdW": 0.59}, {"member": "Re", "r²SCAN": 0.36, "PBEsol": 0.39, "RPBE": 0.38, "optB86b-vdW": 0.37}, {"member": "Os", "r²SCAN": 0.68, "PBEsol": 0.68, "RPBE": 0.65, "optB86b-vdW": 0.64}, {"member": "Ir", "r²SCAN": 0.27, "PBEsol": 0.26, "RPBE": 0.26, "optB86b-vdW": 0.25}, {"member": "Pt"}, {"member": "Au", "r²SCAN": 0.03, "PBEsol": 0.02, "RPBE": 0.03, "optB86b-vdW": 0.03}]}]}